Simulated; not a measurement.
{"step": "TaCl5* + AlCl2* → TaCl4* + AlCl3*", "face": "Al₃Ta(110)", "about": "Part of a network of reactions for the thermal atomic layer deposition of Al3Ta on itself. The slab was cut from the crystal at rev-vdW-DF2's lattice (a = 3.846, c = 8.550 Å), and is 8.1 Å thick, with its lowest 57% of atoms held and Al outermost. In rev-vdW-DF2 it had the lowest surface energy of 23 endings of 9 low-index faces that aren't polar, each in its smallest cell, at chemical potentials midway between those of the film's equilibria with its two neighbouring solids. In rev-vdW-DF2's tests of this slab with Cl, CO and an adatom, a finer k-mesh than the energies' moved an energy of adsorption by up to 0.01 eV (0.7%), a wider cell (where the site was the same) by 0.01 eV (0.6%), and more held layers by 0.04 eV (2.3%), where the percentages are of those energies' mean size.", "method": "Plane-wave PAW DFT in our DFT code. rev-vdW-DF2 made the structures and vibrations, from starts that learned potentials proposed, and r²SCAN+rVV10, optB88-vdW and RPBE are single points on those structures. optB88-vdW is close kin to rev-vdW-DF2, so their agreement shows little, and RPBE has no dispersion, so it binds large fragments too weakly. A star marks what is adsorbed. Each fragment is alone in its cell on a clean face, where a film that grows is crowded and rough. Energies are electronic, with no zero-point energy unless they say so. The slab is Al66Ta18, with its lowest 48 atoms held, in a cell of 1.40 nm² by 25 Å, with a dipole correction. Its k-mesh is 2×2 shifted for structures and 3×3 for energies, which are extrapolated from a Gaussian smearing of 0.2 eV. Each energy had a search for lower electronic states. rev-vdW-DF2's also tested for a magnet, and the other methods have spin only where it found one. Wavenumbers are with the slab held still, so by the reduced mass the stretch of a bond to one of its atoms is too low, by up to about half where that atom is much the lighter. Reactants and products are each at their lowest found, and apart, from runs that aren't among those timed here. For a metal complex that any cycle doses, a whole silane, H2, O2, O3 and N2O, that is only among the forms in which it lands from the gas. Atoms count as bonded within 1.22 times the sum of their covalent radii plus 0.1 Å, and hollows of different stacking aren't told apart.", "search": "The learned potential PET-MAD began 18 scans and 40 guesses with the bonds half made, and refined the lowest, which it also tried at 24 other places. Another learned potential climbed from 32 copies of the lowest tops. DFT tried 4 of the lowest paths, and a lower one may exist. Moves between sites and conformers are taken to be faster than the step. One calculator jumped between all these structures, which is the likely cause of any warning on its trajectory's energy.", "known_errors": ["Against 15 barriers of small molecules on Ru, Rh, Ir and NiAl, derived from measurements (three are those of functionals that match molecular beams, one of them RPBE), the mean absolute error was 0.41 eV (46% of the mean size) in rev-vdW-DF2, 0.50 (55%) in r²SCAN+rVV10, 0.35 (39%) in optB88-vdW and 0.16 (18%) in RPBE. On average rev-vdW-DF2 put the 7 from the gas 0.56 eV (77%) too low, the 5 splittings on the surface 0.29 eV (31%) too low and the 3 recombinations 0.28 eV (22%) too high. In rev-vdW-DF2, 29 differences between them of over 0.2 eV (0.87 on average) were 58% off, and 86% had the right sign. So rev-vdW-DF2 missed our pass mark (0.2 eV and 25%, with differences under 50% off and 85% right in sign). RPBE met it. Trends between faces are barely tested. No measured case had a halogen, a precursor or a large ligand, or was on Mo or a silicide.", "In all 26 whole reactions that were checked against tabulated enthalpies (of metal halides, carbonyls and RuO₄), all four methods put the way from the gaseous precursor to the film too far uphill, by a mean 1.6 to 1.9 eV a molecule (47% to 57% of the mean size). Their spread doesn't show this error, and how it's shared among the steps is unknown.", "A random 162 steps were searched again on PET-MAD alone, about three times as hard and from another seed. In rev-vdW-DF2 its top was over 0.1 eV lower (about 14% of a typical barrier) in 24, and that much higher in 11. Only 10 of the lower ones were converged saddles that lead to the products, and those were at most 0.5 eV lower.", "As a test of the program alone, VASP made r²SCAN+rVV10 single points on the same structures for 1099 steps of smaller fragments without spin. Its barriers differed from our DFT code's by a mean 0.004 eV (0.6% of their mean size), and by at most 0.03."], "outcome": "The top is a saddle that was converged on DFT's forces, with a negative curvature along its mode. DFT relaxations from its two sides gave the structures before and after it. Those could stop at 0.05 eV/Å, so either may be a shelf and no true minimum.", "top_above_the_reactants_eV": {"rev-vdW-DF2": 0.1, "r²SCAN+rVV10": 0.03, "optB88-vdW": 0.07, "RPBE": 0.2, "range": "0.17 eV, of values near zero (0.07 eV without RPBE)"}, "reaction_energy_eV": {"rev-vdW-DF2": -1.44, "r²SCAN+rVV10": -1.42, "optB88-vdW": -1.43, "RPBE": -1.34, "range": "0.10 eV, 7% of their mean size (0.02 eV without RPBE)", "signs": "agree"}, "rates": {"about": "By transition-state theory, at kT/h over the highest in free energy of the top and the two sides, with no tunnelling, diffusion or count of equivalent paths. Where two fragments meet, a constant is per site, and is to be multiplied by both coverages. The adsorbate's atoms vibrate harmonically on a rigid slab, with imaginary modes and those under 50 cm⁻¹ raised to that, which understates the entropy of what is loosely bound.", "°C": [200, 300, 400], "forward": {"rev-vdW-DF2_zero_point_change_to_the_top_eV": 0.0, "rev-vdW-DF2_prefactor_over_the_top_at_300_°C_per_s": "1.1e+12", "log10_rate_constant_per_s": {"rev-vdW-DF2": [11.0, 11.2, 11.3], "r²SCAN+rVV10": [11.7, 11.8, 11.8], "optB88-vdW": [11.3, 11.4, 11.5], "RPBE": [9.9, 10.3, 10.6], "range": [1.8, 1.5, 1.2], "range_without_RPBE": [0.7, 0.6, 0.5]}}, "backward": {"rev-vdW-DF2_zero_point_change_to_the_top_eV": 0.0, "rev-vdW-DF2_prefactor_over_the_top_at_300_°C_per_s": "2.8e+12", "log10_rate_constant_per_s": {"rev-vdW-DF2": [-3.9, -1.0, 1.0], "r²SCAN+rVV10": [-3.0, -0.3, 1.6], "optB88-vdW": [-3.6, -0.8, 1.2], "RPBE": [-3.9, -1.0, 1.0], "range": [0.9, 0.7, 0.6], "range_without_RPBE": [0.9, 0.7, 0.6]}}}, "in_rev-vdW-DF2": {"apart": {"TaCl5*": "Ta to 4 Al and 1 Ta; Cl to 1 Al (×4)", "AlCl2*": "Al to 4 Al and 1 Ta; Cl to 1 Al", "AlCl3*": "Al to 4 Al and 1 Ta; Cl to 1 Al (×2)", "TaCl4*": "Ta to 4 Al and 1 Ta; Cl to 1 Al (×4)"}, "along_the_path": {"before": {"eV_against_the_top_on_the_structures_mesh": -0.13, "parting_Ta1–Cl3_Å": 2.54, "forming_Cl3–Al7_Å": 3.02, "bonded": "Ta to 4 Al and 1 Ta; Cl to 1 Al (×5); Al to 4 Al and 1 Ta"}, "top": {"eV_against_the_top_on_the_structures_mesh": 0.0, "parting_Ta1–Cl3_Å": 3.16, "forming_Cl3–Al7_Å": 2.36, "bonded": "Ta to 4 Al and 1 Ta; Cl to 1 Al (×5); Al to 4 Al and 1 Ta"}, "after": {"eV_against_the_top_on_the_structures_mesh": -1.27, "parting_Ta1–Cl3_Å": 5.08, "forming_Cl3–Al7_Å": 2.17, "bonded": "Ta to 4 Al and 1 Ta; Cl to 1 Al (×6); Al to 4 Al and 1 Ta"}}, "at_the_top": {"bonds_to_the_slab_Å": {"Ta1–Ta(s)": [2.98], "Ta1–Al(s)": [3.04, 3.11, 3.15, 3.21], "Cl2–Al(s)": [2.37], "Cl3–Al(s)": [2.4], "Cl4–Al(s)": [2.28], "Cl6–Al(s)": [2.34], "Al7–Ta(s)": [2.71], "Al7–Al(s)": [2.95, 2.97, 2.97, 3.01], "Cl8–Al(s)": [2.39]}, "own_bonds_Å": {"Ta1–Cl2": 2.43, "Ta1–Cl4": 2.54, "Ta1–Cl5": 2.37, "Ta1–Cl6": 2.51, "Cl3–Al7": 2.36, "Al7–Cl8": 2.33, "Al7–Cl9": 2.16}, "bader_charge_e": -2.24, "bader_charges_e": {"Ta1": 1.47, "Cl2": -0.7, "Cl3": -0.85, "Cl4": -0.75, "Cl5": -0.54, "Cl6": -0.74, "Al7": 1.54, "Cl8": -0.86, "Cl9": -0.81}, "work_function_eV": {"clean": 4.01, "with_it": 5.0}, "d_band_centre_of_the_bonded_atoms_when_clean_eV": 0.47, "moment_of_the_cell_μB": 0.96, "largest_move_of_a_slab_atom_Å": 0.13, "wavenumbers_cm-1": "36i 25 40 46 55 62 82 91 97 99 103 116 127 151 174 175 193 206 209 224 250 269 280 308 317 328 456", "structure_Å": "Ta1 0.00 0.00 1.84; Cl2 -1.58 1.77 2.40; Cl3 1.61 -2.66 2.41; Cl4 1.80 1.73 2.31; Cl5 0.42 -0.32 4.15; Cl6 -1.77 -1.72 2.31; Al7 2.93 -4.39 1.49; Cl8 1.72 -6.13 2.44; Cl9 4.66 -4.25 2.78; Ta(s) 0.15 -0.07 -1.13; Al(s) -1.26 2.13 0.07; Al(s) 1.52 -2.20 0.06; Al(s) 1.55 2.10 0.08; Al(s) -1.26 -2.23 0.08; Ta(s) 2.89 -4.35 -1.22; Al(s) 4.29 -6.52 -0.07; Al(s) 1.47 -6.54 0.10; Al(s) 4.28 -2.19 -0.06"}}, "doubts": ["Some of these results are doubtful; see the notes after them."], "notes_on_the_results": {"doubts": ["TaCl4* had the program's warning on its electronic state: unconfirmed state."]}, "run_times": ["a search for a fragment's poses with the learned potential PET-MAD (90 atoms): 1,023 s on 16 vCPUs (Intel Xeon).", "a search for a step's saddles with the learned potential PET-MAD (93 atoms): 1,254 s on 16 vCPUs (AMD EPYC).", "rev-vdW-DF2 search for a saddle and its ends in our DFT code, with the learned potential PET-MAD choosing the steps, 2 runs (93 atoms): 836 to 1,405 s each on 16 vCPUs (AMD EPYC).", "rev-vdW-DF2 relaxation of a slab in our DFT code (84 atoms): 35 s on 16 vCPUs (AMD EPYC).", "rev-vdW-DF2 single point on a slab in our DFT code, with a search for lower electronic states, 3 runs (84 to 93 atoms): 18 to 281 s each on 16 vCPUs (AMD EPYC).", "r²SCAN+rVV10 single point on a slab in our DFT code, with a search for lower electronic states, 2 runs (84 to 93 atoms): 126 to 581 s each on 16 vCPUs (AMD EPYC, Intel Xeon).", "optB88-vdW single point on a slab in our DFT code, with a search for lower electronic states, 2 runs (84 to 93 atoms): 29 to 237 s each on 16 vCPUs (AMD EPYC).", "RPBE single point on a slab in our DFT code, with a search for lower electronic states, 2 runs (84 to 93 atoms): 28 to 576 s each on 16 vCPUs (AMD EPYC, Intel Xeon).", "searches for saddles and their ends with a learned potential, and not DFT (93 atoms): 27 s on one shared H100.", "rev-vdW-DF2 force constants of an adsorbate by finite differences in our DFT code, 2 runs (93 atoms): 624 to 1,261 s each on 16 vCPUs (AMD EPYC, Intel Xeon)."]}